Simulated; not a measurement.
{"formula": "SrPu(BO3)2", "space_group": "R-3", "property": "magnetic ground state among collinear orders", "method": {"name": "r²SCAN+U (U = 1 eV on Pu)", "program": "dft", "known_error": "Our tests don't give its error for the magnetic order of a compound of Np or Pu, and it can choose the wrong order, or give one to a crystal that really has none."}, "notes": ["The moments are spins alone, and a site's is that within a sphere whose radius is about 0.4 of its atom's shortest bond.", "The values with spin–orbit coupling rest on a further run, with no atom moved and the spins started along c. All the others leave it out. A small change in an actinide's spin doesn't show that the coupling matters little.", "The moments on plutonium are the spins alone, without the orbital moment, which opposes the spin and is usually as large or larger. The real moments on plutonium, and their order, may be quite different, or they may vanish."], "caution": "Some of these results are doubtful; see the notes after them.", "values": {"magnetic_order": "ferromagnetic", "kind_of_order_is_decided_in_this_method": false, "net_moment_μB_per_formula_unit": 4.0, "magnetisation_T": 0.35, "site_moments_μB": {"Pu": 3.6}, "with_spin_orbit": {"sizes_of_spin_moments_μB": {"Pu": 3.43}, "net_spin_moment_μB_per_formula_unit": 3.84}, "without_it_on_the_same_k_points": {"sizes_of_spin_moments_μB": {"Pu": 3.6}, "net_spin_moment_μB_per_formula_unit": 4.0}, "list_of_orders": [{"order": "spins opposed in none of the Pu–Pu pairs at 5.09 Å and half at 6.60 Å", "energy_meV_per_magnetic_atom": 0.0}, {"order": "spins opposed in none of the Pu–Pu pairs at 5.09 Å and all at 6.60 Å", "energy_meV_per_magnetic_atom": 0.0}, {"order": "parallel spins", "energy_meV_per_magnetic_atom": 0}, {"order": "spins opposed in 2/3 of the Pu–Pu pairs at 5.09 Å and 1/3 at 6.60 Å", "energy_meV_per_magnetic_atom": 1.4}]}, "structure": {"cell": {"a": 5.09, "c": 17.736}, "sites": [["Sr", "3a", 0, 0, 0], ["Pu", "3b", 0, 0, 0.5], ["B", "6c", 0, 0, 0.2441], ["O", "18f", 0.0315, 0.2849, 0.2445]], "relaxed_in": "r²SCAN+U (U = 1 eV on Pu)", "starting_structure": "a calculated one from the Alexandria database"}, "ground_state": {"method": "r²SCAN+U", "program": "dft", "energy_above_hull_meV_per_atom": 51}, "notes_on_the_results": {"notes": ["By their coarse meshes of k-points, the list's energies can be several meV off.", "The magnetic order is undecided, since the lowest states are too close to rank with confidence. One of them has opposed spins and no net moment, and the values are for another.", "This is the lowest state found from six collinear starts. The list's distances and energies, per Pu, are from rougher runs with fewer k-points, on the structure relaxed from parallel spins. With the full k-points, and relaxed only where that promised a gain, the best other state lies within 0.1 meV per Pu of it. In the rougher runs, an opposed order at +1.4 meV per Pu has a gap in r²SCAN+U that is 0.07 eV wider than parallel spins'. The list leaves out further states, from +1.4 up.", "The electrons with a U may settle in several states, and this is the lowest that a search found in this cell."]}}